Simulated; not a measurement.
{"material": "amorphous Y₃₉Hf₃₁Al₃₀ oxide", "nominal_atomic_percent": {"Al": 11.3, "Hf": 11.68, "O": 62.34, "Y": 14.69}, "how_its_cells_were_made": "The learned potential PET-MAD-S 1.6 cooled 6 melts of about 100 atoms (starting temperature 3900 to 4500 K) at 86 to 99 K/ps, with its pressure corrected to DFT's, to 45% of their starting temperature, and then to 300 K in a few ps. VASP, in r²SCAN+rVV10 without spin, then relaxed each glass's atoms and volume at 0 K. Springs kept the hot anions from pairing. So fast a quench leaves more disorder than a real glass has, and the composition may really crystallise or unmix.", "cells": 6, "density": {"method": "The volume that VASP's r²SCAN+rVV10 gave after the learned potential's quench.", "known_error": "It was 4% from the measured density (root mean square) in 45 oxide glasses and dense films.", "g_per_cm3": 6.16}, "thermal_conductivity": {"method": "Calculated by the harmonic theory of Allen and Feldman, in r²SCAN+rVV10 without spin, by our plane-wave PAW DFT code. That relaxed each cell's atoms again at its volume, to 0.003 eV/Å, and found its force constants by perturbation theory, at 500 eV and Γ. They were interpolated to 4×4×4 wavevectors, with the long-ranged forces of the Born charges. A mode's diffusivity sums its couplings to the others by the heat flux, and we gave that sum's delta function a Gaussian's standard deviation of 1.1 to 1.2 meV, which is four spacings of the lower half of the modes. The modes have Bose–Einstein statistics, and the structure is frozen at every temperature. Anharmonicity, the long free paths of sound waves, any electrons' heat and a film's interfaces are left out.", "known_error": "It usually reads low, and it failed its check on films. For about 55 bulk oxide glasses at room temperature, it gave a median 0.8 of the measured value, and 0.65 to 1.1 for eight in ten. About a quarter of those were measured as diffusivities, which we multiplied by our own heat capacities. For 19 oxide and nitride films the median was 0.8 too, but that range was 0.5 to 1.6, and it predicted the changes between one laboratory's films no better than assuming none. In–Zn and In–Ga–Zn oxides read 0.45 to 0.75, and no oxide of Hf or Zr could be checked. Other temperatures are nearly unchecked, and the cold values can be much lower still, as Si₃N₄'s was at 100 K.", "numerical_tests": "In tests on three to fourteen oxide cells each, other k-points, a higher cutoff or HSE06 moved the value at 300 K by under 2%. Twice the atoms moved Al₂O₃'s by 2%, and SiO₂'s by −1 ± 8%. VASP's force constants, with our own sum, agreed within 3% in two cells.", "cautions": ["Some of these results are doubtful; see the notes after them."], "at_300_k_w_per_m_k": 0.865, "its_standard_error_over_the_cells": 0.007, "by_cell_at_300_k_w_per_m_k": {"1": 0.876, "2": 0.849, "3": 0.878, "4": 0.838, "5": 0.867, "6": 0.88}, "thermal_diffusivity_at_300_k_mm2_per_s": 0.355, "by_temperature_w_per_m_k": {"100 K": 0.414, "150 K": 0.584, "200 K": 0.71, "250 K": 0.8, "300 K": 0.865, "400 K": 0.945, "500 K": 0.99, "600 K": 1.02}, "notes_on_the_results": {"cautions": ["In cell 2, some interpolated modes away from Γ are imaginary, and are left out."]}}, "minimum_thermal_conductivity": {"method": "Cahill and Pohl's formula, for comparison, with the speeds of sound from Voigt's averages of VASP's r²SCAN+rVV10 elastic constants. For those a learned potential proposed how the ions follow a strain.", "known_error": "For about 75 oxides and nitrides, the value at 300 K was a median 1.0 times the measured one, and 0.7 to 1.6 for eight in ten. Such cells' Young's moduli average about a fifth under the measured ones, so the speeds are probably a tenth low.", "longitudinal_and_transverse_speeds_km_per_s": [5.31, 2.82], "at_300_k_w_per_m_k": 0.99, "at_high_temperature_w_per_m_k": 1.1}, "thermodynamics": {"method": "Our harmonic sums over the same r²SCAN+rVV10 modes of our DFT code, at constant volume.", "known_error": "They weren't checked against measurements. They leave out anharmonicity, expansion, the glass transition and the configurational entropy.", "heat_capacity_j_per_g_k": {"100 K": 0.156, "150 K": 0.24, "200 K": 0.307, "250 K": 0.358, "300 K": 0.395, "400 K": 0.443, "500 K": 0.471, "600 K": 0.488}, "vibrational_entropy_at_300_k_j_per_k_and_mole_of_atoms": 18.9, "zero_point_energy_mev_per_atom": 70.8}, "vibrations": {"method": "Our sums over the same harmonic r²SCAN+rVV10 modes and Allen–Feldman diffusivities of our DFT code, with the cells pooled. A participation ratio is 1 where all atoms share a mode's energy equally.", "known_error": "They weren't checked against measurements. In four cells of various glasses, VASP's wavenumbers agreed within about 5 cm⁻¹ (root mean square). So small a cell describes the lowest band poorly, and overstates a localised mode's participation ratio.", "columns": ["per cent of the modes", "their mean diffusivity in mm²/s", "per cent of the conductivity at 300 K", "their mean participation ratio at Γ", "per cent of the infrared intensity at Γ, by the Born charges of every cell"], "by_wavenumber_per_cm": {"0 to 50": [1.4, 0.952, 4.9, 0.16, 0.2], "50 to 100": [6.7, 0.538, 13.5, 0.22, 1.0], "100 to 150": [8.8, 0.427, 13.9, 0.26, 1.7], "150 to 200": [8.7, 0.388, 12.0, 0.33, 4.1], "200 to 250": [8.3, 0.338, 9.6, 0.38, 6.2], "250 to 300": [7.6, 0.302, 7.6, 0.41, 9.0], "300 to 350": [7.6, 0.308, 7.2, 0.39, 11.4], "350 to 400": [7.5, 0.319, 7.0, 0.38, 11.8], "400 to 450": [7.1, 0.311, 6.0, 0.36, 10.9], "450 to 500": [6.6, 0.306, 5.1, 0.33, 9.0], "500 to 550": [6.2, 0.296, 4.2, 0.32, 7.8], "550 to 600": [4.9, 0.276, 2.8, 0.3, 5.7], "600 to 650": [4.4, 0.259, 2.2, 0.27, 5.0], "650 to 700": [4.1, 0.23, 1.6, 0.22, 4.2], "700 to 750": [3.3, 0.212, 1.1, 0.19, 3.8], "750 to 800": [3.0, 0.177, 0.7, 0.15, 3.2], "800 to 850": [1.9, 0.155, 0.4, 0.11, 2.3], "850 to 900": [1.2, 0.12, 0.2, 0.06, 2.1], "900 to 950": [0.3, 0.067, 0.0, 0.06, 0.4], "950 to 1000": [0.2, 0.023, 0.0, 0.02, 0.3]}}, "dielectric_response": {"method": "Perturbation theory in r²SCAN+rVV10 by our DFT code, on a shifted 2×2×2 mesh, with the ions' part from the harmonic modes at Γ. One soft mode can dominate that part in a cell, so these are medians over every cell.", "known_error": "These weren't themselves checked against measurements. In 356 oxide cells both constants were a median 2% above those of a method in VASP, whose static constant erred by about 25% against measured oxides. That one was 1.6 to 1.8 times too high for five of nine films with much La or Zr, and only 0.4 to 0.6 of the four highest measured constants, those of Nb₂O₅, SrTa₂O₆, LaLuO₃ and a bismuth borate.", "electronic_dielectric_constant": 3.77, "static_dielectric_constant": 17.1, "mean_born_charges_e": {"Al": 2.85, "Hf": 4.69, "O": -2.29, "Y": 3.76}}, "run_times": ["r²SCAN+rVV10 relaxation, perturbation theory with a field and Allen–Feldman sums in our DFT code, 6 runs (98 to 101 atoms): 523 to 723 s each on 16 vCPUs (AMD EPYC)."]}